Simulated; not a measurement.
{"fragment": "MoONCl2", "formula": "MoNOCl2", "face": "β-Mo₂N(001)", "about": "Part of a network of reactions for the thermal atomic layer deposition of Mo2N on itself. The slab was cut from the crystal at rev-vdW-DF2's lattice (a = 4.244, c = 7.987 Å), and is 10.3 Å thick, with its lowest 67% of atoms held and Mo and N outermost. In rev-vdW-DF2 it had the lowest surface energy of 12 endings with the film's own formula, of 8 low-index faces that aren't polar, each in its smallest cell. In rev-vdW-DF2's tests of this slab with Cl, CO and an adatom, a finer k-mesh than the energies' moved an energy of adsorption by up to 0.03 eV (1.3%), a wider cell (where the site was the same) by 0.01 eV (0.4%), and more held layers by 0.01 eV (0.6%), where the percentages are of those energies' mean size. In rev-vdW-DF2 3.5% of the bulk crystal's phonon modes are imaginary, down to 125i cm⁻¹, so it may distort, though this slab didn't. By that functional's static energies this ending would take up more N wherever the film is stable, so a lone fragment here binds to a face that would probably be partly covered. Vibrations are taken on a rigid slab, so by the reduced mass the stretch of a bond to one of its N, other than H's, can be a quarter or more too low. The film is taken to be this form of the crystal, though it may grow in another, or be amorphous.", "method": "Plane-wave PAW DFT. rev-vdW-DF2 made the structures and vibrations, from starts that learned potentials proposed, and r²SCAN+rVV10, optB88-vdW and RPBE are single points on those structures. optB88-vdW is close kin to rev-vdW-DF2, so their agreement shows little, and RPBE has no dispersion, so it binds large fragments too weakly. A star marks what is adsorbed. Each fragment is alone in its cell on a clean face, where a film that grows is crowded and rough. Energies are electronic, with no zero-point energy unless they say so. The slab is Mo72N36, with its lowest 72 atoms held, in a cell of 1.08 nm² by 25 Å, with a dipole correction. Its k-mesh is 2×2 shifted for structures and 3×3 shifted for energies, which are extrapolated from a Gaussian smearing of 0.2 eV. Each energy had a search for lower electronic states. rev-vdW-DF2's also tested for a magnet, and the other methods have spin only where it found one. Free molecules and solids were relaxed in rev-vdW-DF2 too, in cells and meshes of their own, and each method has one cutoff for them and the slab. Atoms count as bonded within 1.22 times the sum of their covalent radii plus 0.1 Å, and hollows of different stacking aren't told apart. Wavenumbers are with the slab held still, so by the reduced mass the stretch of a bond to one of its atoms is too low, by up to about half where that atom is much the lighter.", "search": "The learned potential PET-MAD relaxed 112 starts, which were made by docking it at random sites. It then tried 96 changes to the lowest. Another learned potential relaxed 144 more starts. DFT relaxed 2 of the proposed structures.", "known_errors": ["Against 9 binding energies of H, O and small molecules on Ru, Rh and Ir, derived from measurements, the mean absolute error was 0.33 eV (29% of the mean size) in rev-vdW-DF2, 0.49 (43%) in r²SCAN+rVV10, 0.33 (29%) in optB88-vdW and 0.29 (25%) in RPBE. In rev-vdW-DF2, all of them were too strong. RPBE's error is mostly that of NH₃ and two alkanes, which it binds too weakly or not at all. In rev-vdW-DF2, 7 differences between them of over 0.2 eV (0.61 on average) were 25% off, and 100% had the right sign. So rev-vdW-DF2 missed our pass mark (0.2 eV and 25%, with differences under 50% off and 85% right in sign). Trends between faces are barely tested. No measured case had a halogen, a precursor or a large ligand, or was on Mo or a compound.", "In all 26 whole reactions that were checked against tabulated enthalpies (of metal halides, carbonyls and RuO₄), all four methods put the way from the gaseous precursor to the film too far uphill, by a mean 1.6 to 1.9 eV a molecule (47% to 57% of the mean size). Their spread doesn't show this error, and how it's shared among the steps is unknown.", "A random 75 early fragments were searched again, about three times as hard and from another seed. In rev-vdW-DF2 that found a state over 0.1 eV lower (3% of a mean formation energy) in 6 of them, by at most 0.8 eV. The larger ones among them had had about 50 to 65 starts on PET-MAD, where later ones have 112."], "first_starts_that_became_something_else_on_PET-MAD": {"MoONCl* + Cl*": 59}, "formation_energy_eV": {"reaction": "Mo(solid) + 2 HCl(g) + NH3(g) + H2O(g) → MoONCl2* + 3.5 H2(g)", "rev-vdW-DF2": -4.62, "r²SCAN+rVV10": -4.96, "optB88-vdW": -4.98, "RPBE": -3.06, "range": "1.92 eV, 44% of their mean size (0.36 eV without RPBE)", "signs": "agree"}, "in_rev-vdW-DF2": {"bonded": "Mo to 4 Mo; Cl to 1 Mo (×2); N to 1 Mo; O to 1 Mo", "bonds_to_the_slab_Å": {"Mo1–Mo(s)": [2.72, 2.73, 2.88, 3.05], "Cl2–Mo(s)": [2.46], "Cl3–Mo(s)": [2.47], "N4–Mo(s)": [1.96], "O5–Mo(s)": [1.91]}, "own_bonds_Å": {"Mo1–Cl2": 2.5, "Mo1–Cl3": 2.63, "Mo1–N4": 1.78, "Mo1–O5": 1.92}, "bader_charge_e": -1.69, "bader_charges_e": {"Mo1": 1.41, "Cl2": -0.58, "Cl3": -0.6, "N4": -0.97, "O5": -0.96}, "work_function_eV": {"clean": 4.15, "with_it": 4.85}, "d_band_centre_of_the_bonded_atoms_when_clean_eV": -0.3, "largest_move_of_a_slab_atom_Å": 0.17, "wavenumbers_cm-1": "96 104 126 149 156 192 212 252 260 287 336 414 507 636 772", "poses_and_their_eV_above_it_on_the_structures_mesh": [["Mo to 4 Mo; Cl to 1 Mo (×2); N to 1 Mo; O to 1 Mo", 0.0], ["Mo to 4 Mo; Cl to 1 Mo (×2); N to 1 Mo; O to 1 Mo", 0.15]], "structure_Å": "Mo1 0.00 0.00 1.75; Cl2 -1.88 1.58 2.23; Cl3 -1.87 -1.80 2.19; N4 1.22 1.30 1.75; O5 1.19 -1.50 1.79; Mo(s) 1.30 1.38 -0.21; Mo(s) -1.67 -1.57 -0.26; Mo(s) -1.62 1.35 -0.21; Mo(s) 1.24 -1.55 -0.12"}, "run_times": ["a search for a fragment's poses with the learned potential PET-MAD (113 atoms): 1,228 s on 16 vCPUs (AMD EPYC).", "relaxations with a learned potential, and not DFT (113 atoms): 23 s on one shared H100.", "rev-vdW-DF2 relaxation of a slab, 3 runs (108 to 113 atoms): 56 to 253 s each on 16 vCPUs (AMD EPYC).", "rev-vdW-DF2 single point on a slab, with a search for lower electronic states, 3 runs (108 to 113 atoms): 35 to 536 s each on 16 vCPUs (AMD EPYC, Intel Xeon).", "r²SCAN+rVV10 single point on a slab, with a search for lower electronic states, 2 runs (108 to 113 atoms): 332 to 513 s each on 16 vCPUs (Intel Xeon).", "optB88-vdW single point on a slab, with a search for lower electronic states, 2 runs (108 to 113 atoms): 75 to 247 s each on 16 vCPUs (AMD EPYC, Intel Xeon).", "RPBE single point on a slab, with a search for lower electronic states, 2 runs (108 to 113 atoms): 124 to 180 s each on 16 vCPUs (Intel Xeon).", "rev-vdW-DF2 force constants of an adsorbate by finite differences in the DFT code (113 atoms): 752 s on 16 vCPUs (AMD EPYC)."]}